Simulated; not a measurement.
{"formula": "CaBiO3", "space_group": "C2/m", "property": "Bader charges", "method": {"name": "r²SCAN, with Bader's analysis of the density", "program": "our DFT code", "known_error": "In our tests on over 100 crystals, our DFT code's and VASP's mean charges of an element differed by 0.01 e in the median, and by about 0.3 e at most, in perchlorates, where our DFT code's match a calculation with all the electrons."}, "notes": ["Sites are numbered by element in the order of the structure's list, and are given only where an element's atoms differ by 0.05 e or more.", "A Bader charge is not an oxidation state: in a salt it's usually smaller, and in an alloy it also counts how the atoms share the space.", "Our own script averages the atoms' charges, and gives any maximum of the density on a bond between two like atoms of a non-metal or metalloid to those atoms.", "The values leave out spin–orbit coupling."], "structure": {"cell": {"a": 10.155, "b": 5.992, "c": 5.847, "beta": 123.99}, "sites": [["Ca", "4i", 0.2483, 0, 0.7111], ["Bi", "2a", 0, 0, 0], ["Bi", "2d", 0, 0.5, 0.5], ["O", "4i", 0.2677, 0, 0.1259], ["O", "8j", 0.0807, 0.2572, 0.3452]], "relaxed_in": "r²SCAN", "starting_structure": "a calculated one from the Alexandria database"}, "values": {"mean_charges_e": {"Ca": 1.62, "Bi": 2.26, "O": -1.29}, "charges_of_unlike_sites_e": {"Bi1": 1.98, "Bi2": 2.54}, "mean_basin_volumes_Å3": {"Ca": 13.0, "Bi": 15.0, "O": 15.3}}, "ground_state": {"method": "r²SCAN", "program": "our DFT code", "energy_above_hull_meV_per_atom": 61, "magnetic_order": "none"}, "notes_on_the_results": {"notes": ["The remaining notes are on the crystal's structure and ground state.", "The crystal lies 61 meV per atom above another structure of this formula, one from OQMD in space group R3.", "At its size, the gap in r²SCAN is typically 20 to 40% too narrow, by our tests, and can be under half the real one."]}, "run_times": {"this_property": ["Our DFT code, r²SCAN single point with Bader charges (10 atoms, 294 k-points): 27 s on 4 vCPUs (AMD EPYC)."]}}